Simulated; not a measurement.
{"formula": "Mg2Ni3Ir", "space_group": "R-3m", "property": "optical response and colour of a metal", "method": {"name": "r²SCAN", "program": "dft", "known_error": "In our tests on 21 metals, its reflectance near 633 nm missed the measured one by 4 percentage points in the median, but by 19 to 28 in copper, TiN and AuAl₂, and in an earlier test by 38 in VN."}, "notes": ["The spectrum is that of independent particles, without local fields or spin–orbit coupling. The free electrons' damping isn't calculated, but taken as 0.1 eV. The transitions between bands are smeared by 0.1 eV, and their lifetimes, which would smooth peaks and dips, are left out.", "A reflectance is a flat surface's at normal incidence, and the colour is that of its mirror reflection in daylight. They and ε are means over polarisations. The film is free-standing and has that mean ε, and the sunlight is AM1.5G. The sphere is far smaller than the wavelength, and a value for a range is a mean over photon energy.", "These are the figures of the magnetic order that is given, and can change much with that order. The plasma energy and colour can be far off if the moments are false.", "The lowest plasmon is taken as the first energy at which ε₁ rises through zero with an ε₂ under 2, or under 5 if that zero is sharp. The strongest peak of energy loss can lie far higher. Over 8 eV ε₁ often grazes zero, so the plasmon can be many eV wide, and another zero could have counted. Its energy hasn't been tested against measurement."], "caution": "The crystal's structure or ground state is in some doubt; see the notes after the results.", "structure": {"cell": {"a": 4.786, "c": 12.346}, "sites": [["Mg", "6c", 0, 0, 0.3758], ["Ni", "9d", 0.5, 0, 0.5], ["Ir", "3a", 0, 0, 0]], "relaxed_in": "r²SCAN", "starting_structure": "a calculated one from the Alexandria database"}, "values": {"unscreened_plasma_energy_of_free_electrons_eV": 4.15, "least_unscreened_plasma_energy_over_polarisations_eV": 3.85, "polarisation_of_plasmon_and_onset": "along c", "lowest_plasmon_eV": 12.33, "interband_onset_eV": null, "reflectance_percent": {"450 nm": 61, "550 nm": 64, "633 nm": 66, "650 nm": 65}, "permittivity_at_633_nm": {"ε1": -11, "ε2": 20}, "interband_ε2": {"0.5 eV": 109, "0.75 eV": 63, "1 eV": 48, "1.25 eV": 34, "1.5 eV": 27, "2 eV": 20, "3 eV": 8.6, "5 eV": 7.2}, "plasmonic_quality_−ε1/ε2_at_633_nm": 0.51, "colour_CIELAB": {"L*": 84, "a*": 0, "b*": 3, "C*": 3}, "sunlight_absorbed_by_an_opaque_piece_percent": 32, "daylight_through_a_10_nm_film_percent": 24, "width_of_hyperbolic_range_eV": 0.0, "absorption_of_a_small_sphere_in_water_um2_per_um3": {"400 to 700 nm": 19, "700 to 1350 nm": 4.0}, "mean_interband_ε2_from_800_to_2500_nm": 51}, "ground_state": {"method": "r²SCAN", "program": "dft", "energy_above_hull_meV_per_atom": 32, "magnetic_order": "ferromagnetic", "kind_of_order_is_decided_in_this_method": false}, "notes_on_the_results": {"notes": ["The free electrons' plasma energy is 4.15 eV (3.8 across c and 4.7 along c). The plasmon is given for light polarised along c, where the crystal conducts best. With the transitions between bands, the lowest plasmon lies at 12.33 eV, where that polarisation's ε₁ rises through zero and ε₂, with the free electrons' part, is 1.7.", "For light polarised along c, the ε₂ of the transitions between bands is already over 1 at 0.3 eV, the lowest energy that is looked at, so no onset is given. A clear window, in which it stays under 1 just above the plasmon, is looked for only where the plasmon lies under 5 eV.", "At 633 nm, depending on the polarisation, it reflects 67% across c and 62% along c, a contrast of 5 points.", "The absorption of a small sphere of it in water has no strong, clear peak between 0.5 and 5 eV, but rises to 73 μm² per μm³ by 5 eV. The sphere's plasmon needs ε₁ near −3.5 and a small ε₂.", "The remaining notes are on the crystal's structure and ground state.", "The crystal lies 32 meV per atom above another structure of this formula, one built by analogy with a form of Mg₂IrAl₃, in space group P6_3/mmc.", "The magnetic order is undecided, since the lowest states are too close to rank with confidence. DFT often gives a metal weak moments that the real one lacks, so this one's may not be real."]}, "run_times": {"this_property": ["r²SCAN single point with independent-particle optics (6 atoms, 11×11×11 k-mesh, 94 bands, k·p interpolation between the k-points, spin-polarised): 2.3 min on 4 vCPUs (AMD EPYC)."]}}